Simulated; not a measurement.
{"formula": "Ba2SmInTe5", "space_group": "Cmc2_1", "property": "relaxed structure and ground state", "method": {"name": "optB86b-vdW", "program": "VASP 6.6.1", "in_general": "The crystal is relaxed with density functional theory in VASP, a plane-wave PAW code, using optB86b-vdW, a nonlocal van der Waals functional, with spin. DFT starts from a learned potential's guess (PET-MAD or PET-OMat) where that lies near the starting structure, and from the starting structure too where the guess goes far. A few collinear magnetic orders are tried wherever a moment survives, and the relaxation keeps the starting symmetry unless such an order lowers it. All this is at 0 K, for perfectly ordered crystals, without zero-point energy, spin–orbit coupling or a Hubbard U. VASP gives the energies, forces and stresses, and our own optimiser moves the atoms and the cell, with the stress corrected for the finite cutoff.", "caveats": ["Sm's empty 4f level may really lie below the conduction band, and narrow the gap.", "Holding 4f in the core can leave false steps in formation energy against La and Lu, which keep it in the valence. We haven't measured them in optB86b-vdW. A frozen 4f shell overstates the lanthanides' contraction. In our r²SCAN tests against measured cells, insulators' volumes were typically 2% too large with Pr or Nd and 1 to 2% too small with Dy to Tm, against 0.5% too large with Y, La or Lu.", "Spin–orbit coupling, which is left out, may narrow or close this gap. In our tests on 257 tellurides, pooled over methods from PBE and r²SCAN to hybrids and G₀W₀, it took 0.2 eV off the gap in the median, and up to 0.6.", "Our PAW files hold the 4f electrons of Sm in the core, as those of a trivalent ion, so its 4f moments and levels are left out unless a method treats that shell by name."]}, "notes": ["Sm is calculated as trivalent, with its 4f electrons held in the core, so their moment and levels are left out."], "values": {"volume_Å3_per_atom": 36.18, "density_g_per_cm3": 6.01, "formation_energy_eV_per_atom": -1.347, "band_gap_eV": 0.57, "least_direct_gap_eV": 0.57, "magnetic_order_without_4f_moments": "none"}, "structure": {"cell": {"a": 4.569, "b": 20.225, "c": 14.094}, "sites": [["Ba", "4a", 0, 0.1189, 0], ["Ba", "4a", 0, 0.1293, 0.3665], ["Sm", "4a", 0, 0.2092, 0.6665], ["In", "4a", 0, 0.4445, 0.2469], ["Te", "4a", 0, 0.0474, 0.6269], ["Te", "4a", 0, 0.2924, 0.0186], ["Te", "4a", 0, 0.3101, 0.3235], ["Te", "4a", 0, 0.3591, 0.6814], ["Te", "4a", 0, 0.4955, 0.923]], "relaxed_in": "optB86b-vdW", "starting_structure": "a measured one from the Crystallography Open Database", "before_relaxation": {"space_group": "Cmc2_1", "cell": {"a": 4.535, "b": 20.151, "c": 14.086}, "sites": [["Ba", "4a", 0, 0.1184, 0], ["Ba", "4a", 0, 0.1293, 0.3657], ["Sm", "4a", 0, 0.2089, 0.6646], ["In", "4a", 0, 0.444, 0.2475], ["Te", "4a", 0, 0.0476, 0.631], ["Te", "4a", 0, 0.2924, 0.0178], ["Te", "4a", 0, 0.3107, 0.3205], ["Te", "4a", 0, 0.3584, 0.6809], ["Te", "4a", 0, 0.496, 0.9199]]}}, "measured": ["Measured at 153 K: a = 4.535 Å, b = 20.151 Å and c = 14.086 Å (Yin et al., Inorganic Chemistry, 2012; COD 4330902). The relaxed volume is 1.2% larger. In the measured cell, the relaxed fractional coordinates put every atom within 0.07 Å of its measured place."], "notes_on_the_results": {"notes": ["Relaxed Ba₂SmInTe₅: space group Cmc2_1, 18 atoms in the primitive cell, 36.18 Å³ per atom, 6.01 g/cm³", "Neighbours: Ba1 and Ba2 have 8 Te at 3.46 to 4.03 Å. Sm has 6 Te at 3.04 to 3.32 Å [SmTe₆ octahedron, angles 83 to 95°]. In has 4 Te (1 at 2.76, 2 at 2.85 and 1 at 2.93 Å) [InTe₄, with angles of 94, 106, 107 and 121°]. Te1 has 2 In at 2.85 Å (107° apart), 1 Sm at 3.32 Å and 2 Ba at 3.81 and 4.03 Å. Te2 has 2 Sm at 3.09 Å (95° apart) and 3 Ba (2 at 3.51 and 1 at 3.52 Å). Te3 has 1 In at 2.93 Å, 2 Sm at 3.20 Å and 3 Ba (2 at 3.67 and 1 at 3.71 Å). Te4 has 1 Sm at 3.04 Å and 4 Ba (2 at 3.46 and 2 at 3.48 Å). Te5 has 1 In at 2.76 Å and 4 Ba (2 at 3.50 and 2 at 3.55 Å).", "Formation energy: −1.347 eV per atom, from bcc Ba (space group Im-3m), rhombohedral Sm (space group R-3m), tetragonal In (space group I4/mmm) and trigonal Te (space group P3_121).", "Holding 4f in the core can leave false steps in formation energy against La and Lu, which keep it in the valence. We haven't measured them in optB86b-vdW. A frozen 4f shell overstates the lanthanides' contraction. In our r²SCAN tests against measured cells, insulators' volumes were typically 2% too large with Pr or Nd and 1 to 2% too small with Dy to Tm, against 0.5% too large with Y, La or Lu. Sm's empty 4f level may really lie below the conduction band, and narrow the gap.", "Magnetism: no moments survive from a start with parallel spins. Sm's 4f moment is left out, since its 4f electrons are held in the core.", "Band gap (optB86b-vdW): 0.57 eV, direct, at Γ. Spin–orbit coupling, which is left out, may narrow or close this gap. In our tests on 257 tellurides, pooled over methods from PBE and r²SCAN to hybrids and G₀W₀, it took 0.2 eV off the gap in the median, and up to 0.6."]}, "run_times": {"this_calculation": ["The learned potential PET-OMat, first guess at the structure, which DFT may not use (18 atoms): 9 s on 4 vCPUs (AMD EPYC).", "VASP, optB86b-vdW single point, 2 runs (18 atoms): 70 s (10 k-points, spin-polarised, light settings) and 2.7 min (80 k-points) on 32 vCPUs (AMD EPYC).", "The learned potential PET-OMat, finite-difference Hessian to precondition DFT's relaxation, 2 runs (18 atoms): 8 to 11 s each on 4 vCPUs (AMD EPYC).", "VASP, optB86b-vdW relaxation, 2 runs (18 atoms): 5.9 min (20 k-points, 4 steps) and 11 min (40 k-points, 3 steps) on 32 vCPUs.", "VASP, optB86b-vdW single point with band energies (18 atoms, 40 k-points, bands at 82 k-points): 11 min on 32 vCPUs (AMD EPYC).", "Together these used 17 vCPU-hours."]}}